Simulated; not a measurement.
{"formula": "Nb3Rh3Pd2", "space_group": "Pmmm", "property": "Bader charges", "method": {"name": "r²SCAN, with Bader's analysis of the density", "program": "our DFT code", "known_error": "In our tests on over 100 crystals, our DFT code's and VASP's mean charges of an element differed by 0.01 e in the median, and by about 0.3 e at most, in perchlorates, where our DFT code's match a calculation with all the electrons."}, "notes": ["Sites are numbered by element in the order of the structure's list, and are given only where an element's atoms differ by 0.05 e or more.", "A Bader charge is not an oxidation state: in a salt it's usually smaller, and in an alloy it also counts how the atoms share the space.", "Our own script averages the atoms' charges, and gives any maximum of the density on a bond between two like atoms of a non-metal or metalloid to those atoms.", "Electrons between the atoms, as in an electride, count as an atom's unless the density has a maximum there."], "structure": {"cell": {"a": 3.94, "b": 3.965, "c": 7.836}, "sites": [["Nb", "1a", 0, 0, 0], ["Nb", "2s", 0.5, 0, 0.2623], ["Rh", "1c", 0, 0, 0.5], ["Rh", "1f", 0.5, 0.5, 0], ["Rh", "1h", 0.5, 0.5, 0.5], ["Pd", "2r", 0, 0.5, 0.2551]], "relaxed_in": "r²SCAN", "starting_structure": "a calculated one from the Alexandria database"}, "values": {"mean_charges_e": {"Nb": 1.15, "Rh": -0.66, "Pd": -0.73}, "charges_of_unlike_sites_e": {"Nb1": 0.94, "Nb2": 1.25, "Rh1": -0.52, "Rh2": -0.94, "Rh3": -0.53}, "mean_basin_volumes_Å3": {"Nb": 13.4, "Rh": 16.4, "Pd": 16.4}}, "ground_state": {"method": "r²SCAN", "program": "our DFT code", "energy_above_hull_meV_per_atom": 64, "magnetic_order": "none"}, "run_times": {"this_property": ["Our DFT code, r²SCAN single point with Bader charges (8 atoms, 700 k-points): 38 s on 4 vCPUs (Intel Xeon)."]}}